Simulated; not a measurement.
{"formula": "La2Mn2GeSi", "space_group": "P4mm", "property": "plasma frequency and Fermi velocity", "method": {"name": "r²SCAN", "program": "The DFT code and BoltzTraP2 26.3.1", "known_error": "In our tests on 28 metals, its plasma frequencies missed the measured ones by 13% in the median and were mostly too high, most of all in the magnets Fe and FeSn, at 1.7 and 2.6 times the measured."}, "notes": ["BoltzTraP2 interpolated the bands from 207 irreducible k-points. The sums over the Fermi surface are at 300 K, without spin–orbit coupling. The plasma frequency is Drude's, unscreened. All electrons are taken to have one mean free path λ, which isn't calculated. Correlations that make electrons heavier are left out.", "These are the figures of the magnetic order that is given, and can change much with that order.", "The remaining notes are on the crystal's structure and ground state.", "r²SCAN can give a metal moments that are too large, or that the real one lacks, and can choose the wrong order.", "r²SCAN's large moments on Mn made several metals' volumes over 5% too large in our tests."], "structure": {"cell": {"a": 4.243, "c": 7.495}, "sites": [["La", "1a", 0, 0, 0], ["La", "1b", 0.5, 0.5, 0.3194], ["Mn", "2c", 0.5, 0, 0.6672], ["Ge", "1a", 0, 0, 0.4605], ["Si", "1b", 0.5, 0.5, 0.8632]], "relaxed_in": "r²SCAN", "starting_structure": "a calculated one from the Open Quantum Materials Database"}, "values": {"plasma_frequency_eV": 1.23, "rms_fermi_velocity_1e5_m_per_s": 2.09, "resistivity_times_mean_free_path_1e-16_ohm_m2": 74.4, "lowest_plasma_frequency_eV": 0.94, "highest_plasma_frequency_eV": 1.36, "resistivity_times_mean_free_path_along_best_axis_1e-16_ohm_m2": 63.1, "resistivity_times_mean_free_path_along_worst_axis_1e-16_ohm_m2": 116}, "ground_state": {"method": "r²SCAN", "program": "dft", "energy_above_hull_meV_per_atom": 12, "magnetic_order": "antiferromagnetic"}, "notes_on_the_results": {"notes": ["The plasma frequency is 1.36 eV in the ab plane and 0.94 along c, with a root mean square of 1.23. On their own k-mesh, these sums have 0.30 states per eV and atom at the Fermi level.", "The resistivity times λ is 63.1 × 10⁻¹⁶ Ω m² in the ab plane and 116 along c, with a harmonic mean of 74.4."]}, "run_times": {"this_property": ["r²SCAN single point with band energies, 5 runs (12 atoms, 324 k-points, spin-polarised): from 38 s (bands at 40 k-points) to 1.7 min (bands at 320 k-points) on 16 vCPUs, summing to 5.9 min.", "BoltzTraP2, band interpolation and Boltzmann transport, 3 runs (12 atoms, 16 bands): from 3 s (40 irreducible k-points) to 5 s (207 irreducible k-points) on 4 vCPUs (AMD EPYC), summing to 12 s.", "Together these used 95 vCPU-minutes."]}}